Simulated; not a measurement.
{"formula": "Bi2MgSnO6", "space_group": "R3", "property": "Seebeck coefficient against doping and temperature", "of": {"carriers": "holes"}, "method": {"name": "Boltzmann equation at a constant relaxation time, on HSE06's bands with spin–orbit coupling, as our own script fitted them to its levels and r²SCAN's", "program": "The DFT code and BoltzTraP2 26.3.1", "known_error": "In our only tests with gaps over 1 eV in r²SCAN, on three oxides and TiCoSb, whose gaps reach 2.2 eV, it fell short of all 14 measured coefficients, typically by a third."}, "notes": ["BoltzTraP2 interpolated the bands from 317 k-points that symmetry leaves distinct, and misses further points near the edges by about 1 meV.", "Each mass is that of one parabolic band with as many holes and the same conductivity or Seebeck coefficient.", "The values without an axis are for grains of all orientations side by side.", "While one sign of carrier conducts, the coefficient depends on how the relaxation time changes with energy, and not on its length. The second set of values has scattering in proportion to the density of states, which in doped crystals missed measurements by more, nearly always falling short, and sometimes had the wrong sign.", "Doping only moves the Fermi level in the static crystal's bands, which is crude at 10²¹ per cm³. Phonon drag and polarons are left out, and whether the crystal can be so doped or so heated isn't calculated.", "The remaining notes are on the crystal's structure and ground state.", "With spin–orbit coupling a gap in r²SCAN is usually too narrow, so it needn't be nearer the real one than the gap without."], "caution": "Some of these results are doubtful; see the notes after them.", "structure": {"cell": {"a": 5.7, "c": 14.234}, "sites": [["Bi", "3a", 0, 0, 0], ["Bi", "3a", 0, 0, 0.5003], ["Mg", "3a", 0, 0, 0.2188], ["Sn", "3a", 0, 0, 0.7154], ["O", "9b", 0.1027, 0.3617, 0.2823], ["O", "9b", 0.1046, 0.7502, 0.7821]], "relaxed_in": "r²SCAN", "starting_structure": "a calculated one, made by putting other elements into a structure from the Materials Project or the Crystallography Open Database and relaxing it with the learned potential PET-OMat"}, "values": {"net_doping_per_cm3": [1e+18, 1e+19, 1e+20, 1e+21], "seebeck_coefficient_microvolt_per_K": {"300 K": [722, 524, 326, 138], "600 K": [800, 601, 403, 210], "900 K": [836, 638, 439, 242]}, "seebeck_coefficient_with_scattering_by_density_of_states_microvolt_per_K": {"300 K": [693, 495, 297, 103], "600 K": [756, 558, 360, 164], "900 K": [803, 605, 406, 212]}, "seebeck_coefficient_by_axis_microvolt_per_K": {"a": {"300 K": [731, 533, 335, 150], "600 K": [808, 610, 412, 217], "900 K": [839, 641, 442, 244]}, "c": {"300 K": [709, 510, 312, 121], "600 K": [785, 587, 389, 197], "900 K": [830, 632, 434, 238]}}, "conductivity_over_relaxation_time_1e18_per_ohm_m_s": {"300 K": [0.0095, 0.095, 0.95, 9.1], "600 K": [0.008, 0.08, 0.8, 7.6], "900 K": [0.0065, 0.065, 0.65, 6.2]}, "conductivity_over_relaxation_time_by_axis_1e18_per_ohm_m_s": {"a": {"300 K": [0.0083, 0.083, 0.83, 8.3], "600 K": [0.0076, 0.076, 0.76, 7.4], "900 K": [0.0063, 0.063, 0.63, 6.1]}, "c": {"300 K": [0.012, 0.12, 1.2, 11], "600 K": [0.0089, 0.089, 0.89, 8.1], "900 K": [0.0069, 0.069, 0.69, 6.4]}}, "fermi_level_below_the_valence_band_top_eV": {"300 K": [-0.16, -0.1, -0.04, 0.04], "600 K": [-0.37, -0.25, -0.13, 0.0], "900 K": [-0.61, -0.43, -0.25, -0.06]}, "conductivity_mass_in_electron_masses": {"300 K": [3.0, 3.0, 3.0, 3.1], "600 K": [3.5, 3.5, 3.5, 3.7], "900 K": [4.3, 4.3, 4.3, 4.5]}, "seebeck_mass_in_electron_masses": {"300 K": [5.9, 5.9, 5.8, 5.4], "600 K": [5.3, 5.3, 5.3, 5.2], "900 K": [4.7, 4.7, 4.7, 4.6]}, "highest_power_factor_over_relaxation_time_1e10_W_per_m_K2_s": {"300 K": 17, "600 K": 33, "900 K": 36}, "doping_at_that_power_factor_per_cm3": {"300 K": 8e+20, "600 K": 1e+21, "900 K": 1e+21}, "seebeck_coefficient_at_that_power_factor_microvolt_per_K": {"300 K": 158, "600 K": 210, "900 K": 242}, "gap_of_these_bands_eV": 3.79}, "ground_state": {"method": "r²SCAN", "program": "dft", "energy_above_hull_meV_per_atom": 31, "magnetic_order": "none"}, "notes_on_the_results": {"notes": ["The bands are r²SCAN's, corrected by a fit to HSE06's own levels at 52 k-points. Near the edges the fit misses a point that is left out of it by about 3 meV, on average.", "The bands have a gap of 3.79 eV, against a gap of 3.09 eV in r²SCAN with spin–orbit coupling.", "Within 0.3 eV of their top, the valence bands have maxima at a point near k = (0.1, 0.14, 1.49) (one valley), at a point near k = (0.14, 0.11, 1.5) (one valley, in one spin–orbit branch, 0.12 eV lower) and at a point near k = (0.12, 0.13, 1.49) (one valley, in one spin–orbit branch, 0.14 eV lower). Here k is in the reciprocal axes of the conventional cell. Valleys with a barrier of under 15 meV between them count as one. Where the coupling parts the spins, a valley that is named for a point may lie beside it.", "The highest power factor is sought among the dopings of 10¹⁷ to 10²¹ per cm³ that give the coefficient the carriers' own sign, and leave the Fermi level within 0.5 eV of the gap. At 600 and 900 K it is still rising at one of those limits.", "The remaining notes are on the crystal's structure and ground state.", "Without spin–orbit coupling, a wide gap in r²SCAN of an oxide of Bi is typically within about 10% of the measured edge of absorption."]}, "run_times": {"this_property": ["r²SCAN+SOC single point with band energies, 4 runs (10 atoms, 4×4×4 k-mesh): from 7 s (bands at 20 k-points) to 32 s (bands at 60 k-points) on 16 vCPUs, summing to 73 s.", "r²SCAN+SOC single point with band energies, 2 runs (10 atoms, 4×4×4 k-mesh): 18 s (bands at 6 k-points) and 19 s (bands at 7 k-points) on 4 vCPUs (AMD EPYC).", "Gaussian-process model of a hybrid's correction to the bands, 3 runs: 1 to 3 s each on 4 vCPUs (AMD EPYC), summing to 6 s.", "HSE06+SOC single point with band energies, 2 runs (10 atoms, 3×3×3 k-mesh, light settings): 64 s (bands at 20 k-points) and 2.4 min (bands at 26 k-points) on 16 vCPUs.", "BoltzTraP2, band interpolation and Boltzmann transport (10 atoms, 12 bands, 317 irreducible k-points): 10 s on 4 vCPUs (AMD EPYC).", "BoltzTraP2, band interpolation and search for valleys (10 atoms, 12 bands, 317 irreducible k-points): 5 s on 4 vCPUs (AMD EPYC).", "Together these used 78 vCPU-minutes."]}}